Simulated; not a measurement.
{"formula": "CaGa2Al4", "space_group": "Cmmm", "property": "orbital make-up of the electronic states", "method": {"name": "r²SCAN, with Löwdin's projections of the states", "program": "our DFT code", "known_error": "In our tests on 61 crystals, our DFT code and VASP agreed within 0.05 eV on a centre and 1 point on a share nine times in ten, but another choice of orbitals often changes a share by 10 to 60% of itself, and typically moves a centre by 0.1 eV, or by 0.3 for an early metal's d and 0.7 for a metal's p."}, "notes": ["Our DFT code projects the states on free atoms' orbitals, made orthogonal by Löwdin's method, and our own script averages over energy, so counts and shares are approximate.", "A shell's centre is the mean energy of the middle 80% of its filled states, over all its element's atoms, and its marks are the means around their 10% and 90% points. Its count includes its share of the bonds, so a formally empty shell has one too.", "Energies are from the Fermi level, and states are counted down to −17 eV. A shell may have gaps between its marks, so its centre is a mean and needn't be a level. Weight in a distant band can pull a mark far out, and the centre too.", "Densities of states are of both spins, and are converged to about 5%, except beside narrow peaks and in dips. Those at the Fermi level are averaged over about 0.1 eV, so beside a steep edge they take in its tail.", "The rest of the states lies in shells that aren't named, such as most elements' outer s, or in no orbital, as between the atoms. Most metals' empty p shells aren't projected on, so their neighbours' counts and shares take in part of that weight.", "The empty d shell of Ca is projected on for the shares, and not for the counts.", "The d shell of Ca is wide enough to take in part of the neighbours' states, so its weight at the Fermi level can be too high."], "structure": {"cell": {"a": 4.185, "b": 15.249, "c": 4.114}, "sites": [["Ca", "2a", 0, 0, 0], ["Ga", "4j", 0, 0.4181, 0.5], ["Al", "4i", 0, 0.3103, 0], ["Al", "4j", 0, 0.184, 0.5]], "relaxed_in": "r²SCAN", "starting_structure": "a calculated one from the Alexandria database"}, "values": {"filled_shells": {"Ga 4s": {"electrons_per_atom": 1.1, "centre_eV": -6.78, "lower_mark_eV": -9.8, "upper_mark_eV": -1.9}, "Ga 4p": {"electrons_per_atom": 2.6, "centre_eV": -3.25, "lower_mark_eV": -7.3, "upper_mark_eV": -0.7}, "Al 3p": {"electrons_per_atom": 2.1, "centre_eV": -4.31, "lower_mark_eV": -9.0, "upper_mark_eV": -0.9}}, "states_at_the_fermi_level_per_eV_per_atom": 0.39, "mean_states_per_eV_per_atom_in_ranges_from_the_fermi_level": {"−1.5 to 0 eV": 0.33, "−0.3 to 0 eV": 0.39, "0 to 0.3 eV": 0.38, "0 to 1.5 eV": 0.41}, "shares_at_the_fermi_level_percent": {"Al 3p": 33, "Ga 4p": 27, "Ca 3d": 11, "Ga 4s": 4, "the rest": 25}, "states_at_the_fermi_level_per_eV_per_atom_of_its_element": {"Ca 3d": 0.28, "Ga 4s": 0.058, "Ga 4p": 0.36, "Al 3p": 0.22}}, "ground_state": {"method": "r²SCAN", "program": "our DFT code", "energy_above_hull_meV_per_atom": 61, "magnetic_order": "none"}, "notes_on_the_results": {"notes": ["Within 1.5 eV of the Fermi level the density of states, per eV and atom and averaged over about 0.1 eV, is highest (0.47) at the upper end of that range. Within 1.5 eV of the Fermi level it is lowest (0.30) at −1.10 eV."]}, "run_times": {"this_property": ["Our DFT code, r²SCAN single point with density of states, 2 runs (7 atoms, 9×9×9 k-mesh, 16×16×16 k-mesh for the density of states): 11 to 12 s each on 16 vCPUs (AMD EPYC).", "Of these, the runs added for the analysis of the shells (methods run: r²SCAN) used 2.9 vCPU-minutes.", "Of these, the runs added for the analysis of the Fermi level (methods run: r²SCAN) used 3.2 vCPU-minutes.", "A calculation may also rest on runs that weren't added for it."]}}